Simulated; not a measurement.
{"formula": "Fe13Ir3", "space_group": "Amm2", "property": "magnetic ground state among collinear orders", "method": {"name": "r²SCAN", "program": "dft", "known_error": "On metals of V to Ni other than oxides and halides in our tests, it told rightly whether a magnet has a net moment or is an antiferromagnet in 82 of 96, made strong magnets' net moments 14% too large on average, and gave moments to 13 of 22 that have no magnetic order. Its competing phases and elements may have used any of our builds. Put on one zero, their energies agreed within 0.13 meV per atom in nine of ten, but about one magnetic run in fifty ended in another state."}, "notes": ["The moments are spins alone, and a site's is that within a sphere whose radius is about 0.4 of its atom's shortest bond.", "A label such as Fe1 counts that element's sites, in the structure's order.", "The values with spin–orbit coupling rest on a further run, with no atom moved and the spins started along c. All the others leave it out.", "The polarisation is averaged over about 0.1 eV.", "Moments that are too large can reverse the polarisation's sign, as they do in iron.", "r²SCAN puts the magnetic metals Cr, Fe and Co too low in energy beside many of their compounds, so one that has been made can seem unstable, most of all where that element is among its competing phases.", "In our tests r²SCAN made most magnetic metals' net moments too large, a few by over half. A weak moment can be several times too large, and even a large one may not be real.", "The magnetic orders were compared without spin–orbit coupling, which is strong on Ir, and can change which is lowest."], "caution": "Some of these results are doubtful; see the notes after them.", "values": {"magnetic_order": "ferromagnetic", "kind_of_order_is_decided_in_this_method": true, "net_moment_μB_per_formula_unit": 38.3, "magnetisation_T": 2.25, "site_moments_μB": {"Fe1": 2.86, "Fe2": 2.96, "Fe3": 2.93, "Fe4": 2.8, "Fe5": 2.95, "Fe6": 2.98, "Fe7": 2.92, "Ir1": 0.73, "Ir2": 0.71}, "spin_polarisation_at_fermi_level_percent": 5, "with_spin_orbit": {"sizes_of_spin_moments_μB": {"Fe": {"from": 2.79, "to": 2.97}, "Ir": 0.68}, "net_spin_moment_μB_per_formula_unit": 38.16}, "without_it_on_the_same_k_points": {"sizes_of_spin_moments_μB": {"Fe": {"from": 2.8, "to": 2.98}, "Ir": 0.71}, "net_spin_moment_μB_per_formula_unit": 38.31}, "list_of_orders": [{"order": "parallel spins", "energy_meV_per_magnetic_atom": 0}, {"order": "spins opposed in none of the Fe1–Fe4 pairs at 2.46 Å, none of the Fe3–Fe4 pairs at 2.47 Å, none of the Fe4–Fe6 pairs at 2.51 Å, none of the Fe5–Fe7 pairs at 2.52 Å and all of the Fe2–Fe4 pairs at 2.52 Å", "energy_meV_per_magnetic_atom": 92}, {"order": "spins opposed in none of the Fe1–Fe4 pairs at 2.46 Å, all of the Fe3–Fe4 pairs at 2.47 Å, none of the Fe4–Fe6 pairs at 2.51 Å, none of the Fe5–Fe7 pairs at 2.52 Å and none of the Fe2–Fe4 pairs at 2.52 Å", "energy_meV_per_magnetic_atom": 102}, {"order": "spins opposed in all of the Fe1–Fe4 pairs at 2.46 Å, none of the Fe3–Fe4 pairs at 2.47 Å, none of the Fe4–Fe6 pairs at 2.51 Å, none of the Fe5–Fe7 pairs at 2.52 Å and none of the Fe2–Fe4 pairs at 2.52 Å", "energy_meV_per_magnetic_atom": 107}]}, "structure": {"cell": {"a": 5.813, "b": 8.253, "c": 8.285}, "sites": [["Fe", "2a", 0, 0, -0.0006], ["Fe", "2a", 0, 0, 0.4904], ["Fe", "2b", 0.5, 0, 0], ["Fe", "4c", 0.2469, 0, 0.2401], ["Fe", "4d", 0, 0.2435, 0.2443], ["Fe", "4e", 0.5, 0.2459, 0.2429], ["Fe", "8f", 0.2473, 0.2479, 0.9938], ["Ir", "2b", 0.5, 0, 0.4835], ["Ir", "4c", 0.2469, 0, 0.748]], "relaxed_in": "r²SCAN", "starting_structure": "a calculated one from the Alexandria database"}, "ground_state": {"method": "r²SCAN", "program": "dft", "energy_above_hull_meV_per_atom": 31}, "notes_on_the_results": {"notes": ["By their coarse meshes of k-points, the list's energies can be several meV off.", "The crystal lies 31 meV per atom above another structure of this formula, one built by analogy in space group P4/mmm.", "This is the lowest state found from 50 collinear starts. The list's distances and energies, per Fe, are from rougher runs with fewer k-points, on the structure relaxed from parallel spins. With the two compared states relaxed and with the full k-points, the best other state lies 88 meV per Fe higher. The list leaves out further states, from +177 up."]}}